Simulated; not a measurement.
{"formula": "TiV2Ir", "space_group": "F-43m", "property": "orbital make-up of the electronic states", "method": {"name": "r²SCAN, with Löwdin's projections of the states", "program": "our DFT code", "known_error": "In our tests on 61 crystals, our DFT code and VASP agreed within 0.05 eV on a centre and 1 point on a share nine times in ten, but another choice of orbitals often changes a share by 10 to 60% of itself, and typically moves a centre by 0.1 eV, or by 0.3 for an early metal's d and 0.7 for a metal's p."}, "notes": ["Our DFT code projects the states on free atoms' orbitals, made orthogonal by Löwdin's method, and our own script averages over energy, so counts and shares are approximate.", "A shell's centre is the mean energy of the middle 80% of its filled states, over all its element's atoms, and its marks are the means around their 10% and 90% points. Its count includes its share of the bonds, so a formally empty shell has one too.", "Energies are from the Fermi level, and states are counted down to −12 eV, or −17 for Ti 3d and V 3d. A shell may have gaps between its marks, so its centre is a mean and needn't be a level. Weight in a distant band can pull a mark far out, and the centre too.", "Densities of states are of both spins, and are converged to about 5%, except beside narrow peaks and in dips. Those at the Fermi level are averaged over about 0.1 eV, so beside a steep edge they take in its tail.", "The rest of the states lies in shells that aren't named, such as most elements' outer s, or in no orbital, as between the atoms. Most metals' empty p shells aren't projected on, so their neighbours' counts and shares take in part of that weight.", "These states are calculated without spin–orbit coupling, which would split Ir 5d.", "The remaining notes are on the crystal's structure and ground state.", "r²SCAN can give a metal moments that are too large, or that the real one lacks, and can choose the wrong order."], "values": {"filled_shells": {"Ti 3d": {"electrons_per_atom": 2.9, "centre_eV": -2.18, "lower_mark_eV": -4.6, "upper_mark_eV": -0.4}, "V 3d": {"electrons_per_atom": 4.0, "centre_eV": -1.66, "lower_mark_eV": -4.3, "upper_mark_eV": -0.4}, "Ir 5d": {"electrons_per_atom": 7.9, "centre_eV": -3.88, "lower_mark_eV": -4.7, "upper_mark_eV": -2.3}}, "states_at_the_fermi_level_per_eV_per_atom": 0.55, "mean_states_per_eV_per_atom_in_ranges_from_the_fermi_level": {"−1.5 to 0 eV": 1.24, "−0.3 to 0 eV": 0.73, "0 to 0.3 eV": 0.43, "0 to 1.5 eV": 1.03}, "shares_at_the_fermi_level_percent": {"V 3d": 57, "Ti 3d": 22, "Ir 5d": 8, "the rest": 13}, "states_at_the_fermi_level_per_eV_per_atom_of_its_element": {"Ti 3d": 0.5, "V 3d": 0.63, "Ir 5d": 0.17}}, "structure": {"cell": {"a": 6.093}, "sites": [["Ti", "4a", 0, 0, 0], ["V", "4b", 0.5, 0.5, 0.5], ["V", "4c", 0.25, 0.25, 0.25], ["Ir", "4d", 0.75, 0.75, 0.75]], "relaxed_in": "r²SCAN", "starting_structure": "a calculated one from the Open Quantum Materials Database"}, "ground_state": {"method": "r²SCAN", "program": "our DFT code", "energy_above_hull_meV_per_atom": 49, "magnetic_order": "ferrimagnetic"}, "notes_on_the_results": {"notes": ["Within 1.5 eV of the Fermi level the density of states, per eV and atom and averaged over about 0.1 eV, is highest (1.97) at +1.45 eV. Within 1.5 eV of the Fermi level it is lowest (0.40) at +0.25 eV.", "The remaining notes are on the crystal's structure and ground state.", "Another structure of this formula, one from OQMD in space group Ama2, lies 7 meV per atom below the crystal."]}, "run_times": {"this_property": ["Our DFT code, r²SCAN single point with density of states (4 atoms, 10×10×10 k-mesh, 19×19×19 k-mesh for the density of states, spin-polarised): 87 s on 4 vCPUs (Intel Xeon)."]}}